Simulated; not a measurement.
{"formula": "Co6Ge2C", "space_group": "P4/mmm", "property": "orbital make-up of the electronic states", "method": {"name": "r²SCAN, with Löwdin's projections of the states", "program": "our DFT code", "known_error": "In our tests on 61 crystals, our DFT code and VASP agreed within 0.05 eV on a centre and 1 point on a share nine times in ten, but another choice of orbitals often changes a share by 10 to 60% of itself, and typically moves a centre by 0.1 eV, or by 0.3 for an early metal's d and 0.7 for a metal's p."}, "notes": ["Our DFT code projects the states on free atoms' orbitals, made orthogonal by Löwdin's method, and our own script averages over energy, so counts and shares are approximate.", "A shell's centre is the mean energy of the middle 80% of its filled states, over all its element's atoms, and its marks are the means around their 10% and 90% points. Its count includes its share of the bonds, so a formally empty shell has one too.", "Energies are from the Fermi level, and states are counted down to −12 eV, or −17 for Ge 4s, Ge 4p and C 2p. A shell may have gaps between its marks, so its centre is a mean and needn't be a level. Weight in a distant band can pull a mark far out, and the centre too.", "Densities of states are of both spins, and are converged to about 5%, except beside narrow peaks and in dips. Those at the Fermi level are averaged over about 0.1 eV, so beside a steep edge they take in its tail.", "The rest of the states lies in shells that aren't named, such as most elements' outer s, or in no orbital, as between the atoms. Most metals' empty p shells aren't projected on, so their neighbours' counts and shares take in part of that weight.", "The remaining notes are on the crystal's structure and ground state.", "r²SCAN puts the magnetic metals Cr, Fe and Co too low in energy beside many of their compounds, so one that has been made can seem unstable, most of all where that element is among its competing phases.", "r²SCAN can give a metal moments that are too large, or that the real one lacks, and can choose the wrong order."], "caution": "The crystal's structure or ground state is in some doubt; see the notes after the results.", "structure": {"cell": {"a": 3.69, "c": 7.178}, "sites": [["Co", "2e", 0, 0.5, 0.5], ["Co", "2f", 0, 0.5, 0], ["Co", "2g", 0, 0, 0.259], ["Ge", "2h", 0.5, 0.5, 0.2552], ["C", "1a", 0, 0, 0]], "relaxed_in": "r²SCAN", "starting_structure": "a calculated one from the Alexandria database"}, "values": {"filled_shells": {"Co 3d": {"electrons_per_atom": 7.8, "centre_eV": -2.48, "lower_mark_eV": -5.1, "upper_mark_eV": -0.7}, "Ge 4s": {"electrons_per_atom": 1.5, "centre_eV": -10.07, "lower_mark_eV": -11.5, "upper_mark_eV": -4.9}, "Ge 4p": {"electrons_per_atom": 3.1, "centre_eV": -4.83, "lower_mark_eV": -7.5, "upper_mark_eV": -2.1}, "C 2p": {"electrons_per_atom": 3.4, "centre_eV": -6.29, "lower_mark_eV": -8.1, "upper_mark_eV": -3.4}}, "states_at_the_fermi_level_per_eV_per_atom": 0.45, "mean_states_per_eV_per_atom_in_ranges_from_the_fermi_level": {"−1.5 to 0 eV": 1.11, "−0.3 to 0 eV": 0.46, "0 to 0.3 eV": 0.71, "0 to 1.5 eV": 0.73}, "shares_at_the_fermi_level_percent": {"Co 3d": 83, "Ge 4p": 8, "Ge 4s": 3, "C 2p": 2, "the rest": 5}, "states_at_the_fermi_level_per_eV_per_atom_of_its_element": {"Co 3d": 0.56, "Ge 4s": 0.052, "Ge 4p": 0.17, "C 2p": 0.077}}, "ground_state": {"method": "r²SCAN", "program": "our DFT code", "energy_above_hull_meV_per_atom": 173, "magnetic_order": "ferrimagnetic", "kind_of_order_is_decided_in_this_method": false}, "notes_on_the_results": {"notes": ["Within 1.5 eV of the Fermi level the density of states, per eV and atom and averaged over about 0.1 eV, is highest (1.66) at −0.75 eV. Within 1.5 eV of the Fermi level it is lowest (0.41) at −0.10 eV.", "The remaining notes are on the crystal's structure and ground state.", "The magnetic order is undecided, since the lowest states are too close to rank with confidence."]}, "run_times": {"this_property": ["Our DFT code, r²SCAN single point with density of states (9 atoms, 500 k-points, 2,916-point k-mesh for the density of states, spin-polarised): 44 s on 16 vCPUs (AMD EPYC)."]}}